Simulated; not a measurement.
{"series": "interstitial Zn in a stack of amorphous HfO₂ on amorphous InGa₃Zn₂O₈, by its depth at interface 1, amorphous InGa₃Zn₂O₈ under amorphous HfO₂", "what_changes": "its depth, and with it the local bonds and strain, and the potential of any built-in field, which in a glass is an accident of this small cell", "about": "These values are gathered from the members' own records, and the series may have further members that aren't given here. A pair of members is compared in the methods that have both. The methods disagree on it if two put it in opposite orders, each by more than any stated margin, and it's otherwise too close to tell if one is within that margin. Signs are counted likewise. A percentage is null where the mean size is within the margin. Agreement between methods doesn't show that they're right.", "quantities": [{"quantity": "the formation energy of charge +2, in eV, with atoms exchanged with their elements and the Fermi level at the valence edge of amorphous InGa₃Zn₂O₈", "methods_and_checks": ["Plane-wave PAW DFT, with waves that fade out about a cutoff of 510 eV and end at 561, the one k-point (¼, ¼, ¼) and 0.01 eV of Gaussian smearing. The meta-GGA r²SCAN and the screened hybrid HSE06 each relaxed all the atoms, at a fixed lattice. Each cell is a periodic stack of 200 to 350 atoms or so, and a charge's images are corrected for in a model of layered dielectrics. Each charge has the lowest form that a search found near that site with the charge kept at the defect. Where a level lies outside the stack's gap, one of its charges is only metastable, and may lie several eV over a form that gives its carrier to the bands. A layer's band edges are calculated apart, in the same functional on a k-mesh, and lined up by the potential at its inner atoms. They are the bulk material's, and lack a thin layer's confinement, though a monolayer's are those of the lone sheet. A crystal's have r²SCAN's shift from spin–orbit coupling, which nothing else has, and a glass's lie in the tails of its bands. Against 10 measured levels of dangling bonds at Si and SiC under SiO₂, HSE06 was 0.58 eV off on average (28% of the gap). That failed our check, as it did no better between like cases than predicting no change. On Si its +1/0 levels were on average 0.31 eV too low (28%), and its 0/−1 levels 0.13 eV too high (12%). On SiC those of a C adatom over a second-layer C, which may not be the measured centre, were 2.01 eV too high (62%). Against 46 measured levels of main-group defects in bulk crystals, placed in the middle of such stacks' channels, HSE06 gave a value for 43, and was 0.13 eV off on average (7% of the gap). That missed our marks, but beat predicting no change between like cases. Against 24 measured levels of transition metals placed likewise, HSE06 was 0.18 eV off on average (13% of the gap). That passed our check. Against 9 measured levels in insulators, which are less surely assigned, HSE06 gave a value for 7, and was 0.54 eV off on average (8% of the insulator's calculated gap), mostly too low. That missed our marks, but beat predicting no change between like cases. Against 36 measured valence offsets at insulators, HSE06 was 0.73 eV off on average (36% of their size), mostly too low. That missed our marks, but beat predicting no change between like cases. HSE06's isotropic hyperfine couplings were a median of 22% from 9 measured ones. That missed our marks, but beat predicting no change between like cases."], "members": [{"member": "5.9 Å into the amorphous InGa₃Zn₂O₈ from interface 2, amorphous InGa₃Zn₂O₈ over amorphous HfO₂ (started beside O65)", "HSE06": -5.78, "HISS": -6.99, "r²SCAN": -4.12}, {"member": "0.4 Å into the amorphous InGa₃Zn₂O₈ from interface 1, amorphous InGa₃Zn₂O₈ under amorphous HfO₂ (started beside O193)", "note": "In HSE06's charge +2 the stack has rebonded well beyond the defect, and an atom over 5 Å away has moved by over 1 Å. Its energy and levels include that rearrangement. In HSE06's charge +2 the added atom has displaced one of the stack's own, which leaves Zn57 as the interstitial. ", "HSE06": -6.84, "HISS": -8.06, "r²SCAN": -5.25}, {"member": "0.4 Å into the amorphous InGa₃Zn₂O₈ from interface 1, amorphous InGa₃Zn₂O₈ under amorphous HfO₂ (started beside O257)", "HSE06": -6.82, "HISS": -8.04, "r²SCAN": -5.22}, {"member": "0.4 Å into the amorphous InGa₃Zn₂O₈ from interface 1, amorphous InGa₃Zn₂O₈ under amorphous HfO₂ (started beside O227)", "HSE06": -6.82, "HISS": -8.04, "r²SCAN": -5.23}, {"member": "0.4 Å into the amorphous InGa₃Zn₂O₈ from interface 1, amorphous InGa₃Zn₂O₈ under amorphous HfO₂ (started beside O113)", "HSE06": -6.81, "HISS": -8.03, "r²SCAN": -5.22}, {"member": "6.0 Å into the amorphous HfO₂ from interface 1, amorphous InGa₃Zn₂O₈ under amorphous HfO₂ (started beside O221)", "HSE06": -6.77, "HISS": -8.14, "r²SCAN": -5.08}], "agreement": {"margin": 0.05, "all methods": {"on_each_member's_sign": {"agree": 6, "disagree": 0}, "on_each_pair's_order": {"agree": 5, "disagree": 4, "too_close_to_tell": 6}}, "HISS against HSE06": {"on_each_member's_sign": {"agree": 6, "disagree": 0}, "on_each_pair's_order": {"agree": 5, "disagree": 1, "too_close_to_tell": 9}, "mean_difference": -1.24, "mean_absolute_difference_as_percent_of_the_mean_size": 18.7, "mean_absolute_difference_in_changes_between_members_as_percent_of_their_mean_size": 14.7}, "r²SCAN against HSE06": {"on_each_member's_sign": {"agree": 6, "disagree": 0}, "on_each_pair's_order": {"agree": 6, "disagree": 0, "too_close_to_tell": 9}, "mean_difference": 1.62, "mean_absolute_difference_as_percent_of_the_mean_size": 24.4, "mean_absolute_difference_in_changes_between_members_as_percent_of_their_mean_size": 13.2}}}]}